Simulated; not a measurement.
{"formula": "PdAu4", "space_group": "C2/m", "property": "surface energy and work function", "of": {"face": "(1 1 0)", "termination": "Au, with Au at 0.80 Å and Pd at 1.60 Å beneath it as cut"}, "method": {"name": "r²SCAN on a slab", "program": "dft", "known_error": "In our r²SCAN tests, work functions were 0.2 eV too low on average and up to 0.7 (37 faces of 16 crystals), and five elements' mean surface energies within 21% of measurement; compounds' are untested."}, "notes": ["The surface stress is rough: in our test on one face of a metal, it went from 0.8 to 1.9 N/m with the mesh and the thickness.", "The cut breaks 32.8 Au–Au (2.83 to 2.87 Å) and 9.4 Pd–Au (2.83 Å) bonds per nm², for the two new faces together.", "The slab is bare and stoichiometric. A learned potential (PET-OMat) chose its cut and starting positions, from which r²SCAN relaxed it. A reconstruction may have been missed, and no other thickness was tried.", "The values leave out spin–orbit coupling."], "caution": "The crystal's structure or ground state is in some doubt; see the notes after the results.", "structure": {"cell": {"a": 7.544, "b": 4.873, "c": 4.965, "beta": 110.32}, "sites": [["Pd", "2a", 0, 0, 0], ["Au", "4i", 0.1996, 0, 0.6008], ["Au", "4i", 0.3985, 0, 0.197]], "relaxed_in": "r²SCAN", "starting_structure": "a calculated one from the Alexandria database", "slab": {"atoms": 20, "thickness_A": 16.1, "surface_cell": {"a": 4.49, "b": 4.97, "gamma": 73.0}}}, "values": {"surface_energy_J_per_m2": 1.27, "work_function_eV": 5.11, "tensile_surface_stress_averaged_over_directions_N_per_m": 1.5, "outer_atoms_move_out_from_slab_middle_A": {"Au": -0.18}}, "ground_state": {"method": "r²SCAN", "program": "dft", "energy_above_hull_meV_per_atom": 18, "magnetic_order": "none"}, "notes_on_the_results": {"notes": ["The remaining notes are on the crystal's structure and ground state.", "Another structure of this formula, one built by analogy in space group P4_2/m, lies 14 meV per atom below the crystal."]}, "run_times": {"this_property": ["The learned potential PET-OMat, first guess at the structure, which DFT may not use (5 atoms): 9 s on 4 vCPUs (AMD EPYC).", "The learned potential PET-OMat, screening and relaxations of candidate slabs, 3 runs (at most 112 atoms): from 35 s (1 face) to 2.5 min (14 faces) on 16 vCPUs, summing to 3.8 min.", "r²SCAN relaxation in a fixed cell, 3 runs (cell with vacuum, 4 steps): from 23 s (15 atoms, 81 k-points) to 72 s (20 atoms, 72 k-points) on 16 vCPUs, summing to 2.6 min.", "r²SCAN single point, 6 runs: from 15 s (5 atoms, 2,366 k-points) to 99 s (20 atoms, 143 k-points, cell with vacuum) on 16 vCPUs (Intel Xeon), summing to 4.6 min.", "Together these used 2.9 vCPU-hours.", "These runs were for 3 cuts of its faces together."]}}